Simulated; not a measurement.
{"formula": "Pd5P", "space_group": "C2/m", "property": "Bader charges", "method": {"name": "r²SCAN, with Bader's analysis of the density", "program": "our DFT code", "known_error": "In our tests on over 100 crystals, our DFT code's and VASP's mean charges of an element differed by 0.01 e in the median, and by about 0.3 e at most, in perchlorates, where our DFT code's match a calculation with all the electrons."}, "notes": ["Sites are numbered by element in the order of the structure's list, and are given only where an element's atoms differ by 0.05 e or more.", "A Bader charge is not an oxidation state: in a salt it's usually smaller, and in an alloy it also counts how the atoms share the space.", "Our own script averages the atoms' charges, and gives any maximum of the density on a bond between two like atoms of a non-metal or metalloid to those atoms.", "Electrons between the atoms, as in an electride, count as an atom's unless the density has a maximum there."], "values": {"mean_charges_e": {"Pd": -0.06, "P": 0.29}, "charges_of_unlike_sites_e": {"Pd1": -0.02, "Pd2": -0.07, "Pd3": -0.05, "Pd4": -0.07}, "mean_basin_volumes_Å3": {"Pd": 15.6, "P": 11.5}}, "structure": {"cell": {"a": 5.481, "b": 8.757, "c": 8.071, "beta": 112.75}, "sites": [["Pd", "4g", 0, 0.1666, 0], ["Pd", "4i", 0.2196, 0, 0.4593], ["Pd", "4i", 0.3005, 0, 0.8337], ["Pd", "8j", 0.0295, 0.2686, 0.6792], ["P", "4i", 0.3064, 0, 0.2021]], "relaxed_in": "r²SCAN", "starting_structure": "a calculated one, made by putting other elements into a structure from the Materials Project or the Crystallography Open Database and relaxing it with the learned potential PET-OMat"}, "ground_state": {"method": "r²SCAN", "program": "our DFT code", "energy_above_hull_meV_per_atom": 26, "magnetic_order": "none"}, "run_times": {"this_property": ["Our DFT code, r²SCAN single point with Bader charges (12 atoms, 540 k-points): 23 s on 16 vCPUs (AMD EPYC)."]}}